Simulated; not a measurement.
{"formula": "SnTe", "space_group": "Pnma", "property": "point defect", "of": {"defect": "interstitial H"}, "method": {"name": "r²SCAN+rVV10 supercell at one k-point, searched from several starting structures in PBEsol, corrected for its size, and set against HSE06's band edges", "program": "VASP 6.6.1, with our DFT code for the band edges and the permittivity, and pydefect 0.10.1 for the correction", "known_error": "Hydrogen's levels were 0.07 eV from measured ones on average in eight semiconductors; formation energies were 0.5 eV off for Schottky and Frenkel pairs, nearly all in halides, and a like calculation of neutral oxygen vacancies was 0.8 eV off."}, "notes": ["Charges from +1 to −1 were calculated, in a supercell of 48 atoms whose images lie 9.5 Å apart. There, at one mean-value k-point, away from Γ, VASP relaxed twelve defect structures with PBEsol, and then, with r²SCAN+rVV10, the best at each charge that the defect held. A relaxation stops, often at its first step in the second functional, once it is predicted to gain under 4 meV more in the first or 8 meV in the second, and that gain is counted. One that runs out of steps may have up to 50 meV left. The size correction (after Kumagai and Oba) uses a static permittivity of 26 to 54 by axis.", "H₂ is taken as no richer than at 1000 K and 1 bar, and all else is at 0 K."], "caution": "Some of these results are doubtful; see the notes after them.", "values": {"host_band_gap_eV": 0.47, "stable_charges": [1, -1], "further_charges_may_be_stable": true, "transition_levels": [{"charges": "+1/-1", "above_valence_band_eV": 0.37, "below_conduction_band_eV": 0.09}], "formation_energy_with_fermi_level_at_valence_band_top_eV": {"+1": 1.41, "-1": 2.16}, "formation_energy_with_fermi_level_in_mid_gap_eV": 1.65, "growth_for_these_energies": {"favours_the_defect": "most", "chemical_potentials_from_elements_at_0_K_eV": {"H": -0.71}, "in_equilibrium_with": ["H₂ gas at 1000 K and 1 bar"]}}, "structure": {"cell": {"a": 12.256, "b": 4.429, "c": 4.748}, "sites": [["Sn", "4c", 0.12, 0.25, 0.0922], ["Te", "4c", 0.358, 0.25, 0.0112]], "relaxed_in": "r²SCAN+rVV10", "starting_structure": "a calculated one from the Open Quantum Materials Database"}, "ground_state": {"method": "r²SCAN+rVV10", "program": "our DFT code", "energy_above_hull_meV_per_atom": 13, "magnetic_order": "none"}, "notes_on_the_results": {"notes": ["Aligned by the mean electrostatic potential, HSE06's valence-band top lies 0.11 eV below r²SCAN+rVV10's, and its conduction-band bottom 0.08 eV above r²SCAN+rVV10's, whose gap is 0.27 eV with the supercell's settings. These values leave out spin–orbit coupling, which narrows the ground state's gap by 0.08 eV. Unless it is said below, a deep level stays put while those edges move, so its depth changes by that edge's shift.", "The level (+1/−1) takes more than one electron at once, but there the charge 0 lies 0.09 eV higher by a hydrogen-like estimate, so near that a negative U isn't shown.", "At a charge of +1, it has 1 Te at 1.72 Å, and one Sn atom has moved 0.7 Å away from it. At a charge of −1, it has 2 Sn at 1.94 to 1.99 Å.", "The level (+1/−1) lies so near the conduction-band bottom that the charge −1 may not be stable. Only the nearest neighbours are listed, so longer bonds may be left out.", "The remaining notes are on the crystal's structure and ground state.", "The crystal lies 13 meV per atom above another structure of this formula, a measured one (COD 4031692) in space group Fm-3m.", "In r²SCAN+rVV10, a gap as narrow as this crystal's is often half the real one, or less."]}, "run_times": {"this_property": ["Our DFT code, r²SCAN single point, 2 runs (8 atoms): 8 s (40 k-points) and 15 s (168 k-points) on 4 vCPUs (AMD EPYC).", "Our DFT code, r²SCAN single point with band energies (8 atoms, 100 k-points, bands at 121 k-points): 8 s on 16 vCPUs (AMD EPYC).", "Our DFT code, r²SCAN single point with band energies, 4 runs (8 atoms): from 10 s (72 k-points, bands at 4 k-points) to 14 s (100 k-points, bands at 10 k-points) on 4 vCPUs, summing to 48 s.", "Our DFT code, HSE06 single point with band energies (8 atoms, 72 k-points, bands at 8 k-points): 3.0 min on 16 vCPUs (AMD EPYC).", "Our DFT code, r²SCAN DFPT Γ-point phonons, permittivity and Born charges with their ground state (8 atoms, 168 k-points, further k-points of its own for the field's response): 1.7 min on 16 vCPUs (AMD EPYC).", "pydefect, finite-size charge corrections, 12 runs: 2 to 4 s each on 4 vCPUs (Intel Xeon), summing to 32 s.", "Its runs, timed or not, include those on the perfect crystal, and any on an element, but not those behind its hull of competing phases."]}}